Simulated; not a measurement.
{"formula": "Mg2ZrIn4", "space_group": "I4/mmm", "property": "relaxed structure and formation energy", "method": {"name": "r²SCAN", "program": "dft", "known_error": "On alloys and other crystals with few anions or none in our tests, it missed measured formation enthalpies by 0.05 eV per atom and volumes by 1.5% on average. Its competing phases and elements may have used any of our builds. Put on one zero, their energies agreed within 0.13 meV per atom in nine of ten, but about one magnetic run in fifty ended in another state."}, "notes": ["A learned potential took the relaxation's first steps, and DFT finished it. No distortion of lower symmetry was looked for, except any that an order of spins or orbitals brings, so the crystal may be unstable against one.", "The hull is built from a list of measured and predicted phases of these elements, in the same method. Most of those were relaxed by a learned potential and then loosely by DFT, which in a few left the potential's cell as it was.", "In our tests the cohesive energies of 22 transition metals missed by 0.4 eV per atom on average, and a compound carries its elements' errors in proportion.", "The states at the Fermi level are averaged over about 0.1 eV.", "The formation energy is relative to hcp Mg, ω-Zr (lower in r²SCAN than its usual form) and tetragonal In.", "Our list of phases has no other structure of this formula, so none was compared."], "values": {"formation_energy_eV_per_atom": -0.266, "energy_above_hull_meV_per_atom": 0, "cohesive_energy_eV_per_atom": 2.94, "band_gap_eV": 0.0, "states_at_fermi_level_per_eV_per_atom": 0.26, "unenhanced_sommerfeld_coefficient_mJ_per_K2_per_mol_of_atoms": 0.61, "density_g_per_cm3": 5.9, "volume_Å3_per_atom": 24.07, "magnetic_order": "none", "dimensions_of_bonding": 3, "is_polar": false, "nearest_neighbours_Å": {"Mg–In": 3.07, "Zr–In": 3.07}, "neighbours": {"Mg": "8 In at 3.07 Å and 2 Zr at 3.17 Å", "Zr": "8 In at 3.07 Å and 4 Mg at 3.17 Å [cuboctahedron]", "In": "2 Zr at 3.07 Å, 4 Mg at 3.07 Å and 4 In at 3.17 Å"}, "lowest_mixture_of_other_formulas": [{"formula": "MgZrIn2", "space_group": "P4/mmm", "share_of_atoms": 0.457, "formation_energy_eV_per_atom": -0.374, "structure_is_from": "Alexandria"}, {"formula": "MgIn", "space_group": "P4/mmm", "share_of_atoms": 0.343, "formation_energy_eV_per_atom": -0.136, "structure_is_from": "the Materials Project"}, {"formula": "ZrIn6", "space_group": "P6_3/mmc", "share_of_atoms": 0.2, "formation_energy_eV_per_atom": -0.219, "structure_is_from": "our own calculations"}], "energy_above_that_mixture_meV_per_atom": -5}, "structure": {"cell": {"a": 6.344, "c": 8.372}, "sites": [["Mg", "4c", 0, 0.5, 0], ["Zr", "2a", 0, 0, 0], ["In", "8f", 0.25, 0.25, 0.25]], "relaxed_in": "r²SCAN", "before_relaxation": {"source": "a calculated one from the Alexandria database", "space_group": "I4/mmm", "cell": {"a": 6.429, "c": 8.292}, "sites": [["Mg", "4c", 0, 0.5, 0], ["Zr", "2a", 0, 0, 0], ["In", "8f", 0.25, 0.25, 0.25]]}}, "notes_on_the_results": {"notes": ["The relaxed crystal is itself among the listed phases, one from Alexandria.", "No lower state came from starting with parallel or opposed spins."]}, "run_times": {"relaxation_and_ground_state": ["The learned potential PET-MAD, first guess at the structure, which DFT may not use (7 atoms): 12 s on 4 vCPUs (Intel Xeon).", "r²SCAN single point, 7 runs: from 6 s (7 atoms, 192 k-points, light settings) to 18 s (14 atoms, 96 k-points, spin-polarised, light settings) on 4 vCPUs (AMD EPYC), summing to 80 s.", "r²SCAN relaxation (7 atoms, 6×6×6 k-mesh, 5 steps): 15 s on 4 vCPUs (AMD EPYC).", "r²SCAN single point with band energies (7 atoms, 7×7×7 k-mesh, bands at 145 k-points): 21 s on 4 vCPUs (AMD EPYC).", "Together these used 8.5 vCPU-minutes."]}}